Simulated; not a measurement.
{"formula": "Sc2ZrGa4", "space_group": "I4/mmm", "property": "orbital make-up of the electronic states", "method": {"name": "r²SCAN, with Löwdin's projections of the states", "program": "our DFT code", "known_error": "In our tests on 61 crystals, our DFT code and VASP agreed within 0.05 eV on a centre and 1 point on a share nine times in ten, but another choice of orbitals often changes a share by 10 to 60% of itself, and typically moves a centre by 0.1 eV, or by 0.3 for an early metal's d and 0.7 for a metal's p."}, "notes": ["Our DFT code projects the states on free atoms' orbitals, made orthogonal by Löwdin's method, and our own script averages over energy, so counts and shares are approximate.", "A shell's centre is the mean energy of the middle 80% of its filled states, over all its element's atoms, and its marks are the means around their 10% and 90% points. Its count includes its share of the bonds, so a formally empty shell has one too.", "Energies are from the Fermi level, and states are counted down to −17 eV. A shell may have gaps between its marks, so its centre is a mean and needn't be a level. Weight in a distant band can pull a mark far out, and the centre too.", "Densities of states are of both spins, and are converged to about 5%, except beside narrow peaks and in dips. Those at the Fermi level are averaged over about 0.1 eV, so beside a steep edge they take in its tail.", "The rest of the states lies in shells that aren't named, such as most elements' outer s, or in no orbital, as between the atoms. Most metals' empty p shells aren't projected on, so their neighbours' counts and shares take in part of that weight.", "The d shell of Sc is wide enough to take in part of the neighbours' states, so its weight in the filled states and at the Fermi level can be too high."], "values": {"filled_shells": {"Sc 3d": {"electrons_per_atom": 1.9, "centre_eV": -1.88, "lower_mark_eV": -5.6, "upper_mark_eV": -0.2}, "Zr 4d": {"electrons_per_atom": 2.9, "centre_eV": -1.43, "lower_mark_eV": -5.1, "upper_mark_eV": -0.2}, "Ga 4s": {"electrons_per_atom": 1.1, "centre_eV": -6.62, "lower_mark_eV": -9.2, "upper_mark_eV": -3.0}, "Ga 4p": {"electrons_per_atom": 2.3, "centre_eV": -2.83, "lower_mark_eV": -7.1, "upper_mark_eV": -0.8}}, "states_at_the_fermi_level_per_eV_per_atom": 0.63, "mean_states_per_eV_per_atom_in_ranges_from_the_fermi_level": {"−1.5 to 0 eV": 0.6, "−0.3 to 0 eV": 0.63, "0 to 0.3 eV": 0.62, "0 to 1.5 eV": 0.51}, "shares_at_the_fermi_level_percent": {"Sc 3d": 41, "Zr 4d": 35, "Ga 4p": 19, "Ga 4s": 1, "the rest": 4}, "states_at_the_fermi_level_per_eV_per_atom_of_its_element": {"Sc 3d": 0.9, "Zr 4d": 1.56, "Ga 4s": 0.014, "Ga 4p": 0.21}}, "structure": {"cell": {"a": 6.625, "c": 5.948}, "sites": [["Sc", "4d", 0, 0.5, 0.25], ["Zr", "2a", 0, 0, 0], ["Ga", "8h", 0.3061, 0.3061, 0]], "relaxed_in": "r²SCAN", "starting_structure": "a calculated one from the Alexandria database"}, "ground_state": {"method": "r²SCAN", "program": "our DFT code", "energy_above_hull_meV_per_atom": 86, "magnetic_order": "none"}, "notes_on_the_results": {"notes": ["Within 1.5 eV of the Fermi level the density of states, per eV and atom and averaged over about 0.1 eV, is highest (0.94) at −1.40 eV. It stays above half of that from −2.43 to −1.07 eV, which reaches beyond those 1.5 eV. Within 1.5 eV of the Fermi level it is lowest (0.26) at −0.95 eV."]}, "run_times": {"this_property": ["Our DFT code, r²SCAN single point with density of states (7 atoms, 8×8×8 k-mesh, 15×15×15 k-mesh for the density of states): 16 s on 16 vCPUs (Intel Xeon)."]}}